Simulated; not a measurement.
{"title": "H₂O breaking the last Ge–Ge back bond of (*Ge)GeF₃, on Ge(110), with one F on each top Ge atom (after 2 F₂)", "sort": "cleavage of the last back bond", "process": "chemical etching, by neutral molecules or atoms in a vacuum, with no ions, light or solvent", "equation": "(*Ge)GeF₃ + H₂O(g) → *GeH + GeF₃(OH)(g)", "notation": "A star marks an atom that is bound to the rest of the solid, a dot a dangling bond, and (g) one molecule or atom in the gas.", "surface": "Ge(110), with one F on each top Ge atom. It was made from the H-ended face, with F in place of each H. The surface had already been through (*Ge)(*GeF)₂GeF + F₂(g) → (*Ge)(*GeF)GeF₂ + *GeF₂. Then came (*Ge)(*GeF)GeF₂ + F₂(g) → (*Ge)GeF₃ + *GeF₂. Each earlier step gave the lowest such product that a search found, whatever its barrier.", "molecules": ["H₂O, water"], "series": [{"series": "A molecule breaks one of a surface atom's bonds (the proton's relay: none; the surface: Ge(110), with one F on each top Ge atom; the site: 1; the bond: to *Ge (a back bond); the atom's end groups: F₃; the atom's bonds to the solid: 1; the earlier steps: 2 × F₂)", "what_changes": "the etchant", "here": "H₂O"}, {"series": "A molecule breaks one of a surface atom's bonds (the etchant: H₂O; the proton's relay: none; the atom's end groups: F₃; the atom's bonds to the solid: 1; the earlier steps: 2 × F₂; the kind of bond: one to the solid)", "what_changes": "the surface and its site", "here": "Ge(110), with one F on each top Ge atom; site 1; (*Ge)GeF₃; bond to *Ge (a back bond)"}, {"series": "A molecule breaks one of a surface atom's bonds (the etchant: H₂O; the proton's relay: none; the surface: Ge(110), with one F on each top Ge atom; the site: 1; the atom's end groups at first: F; the kind of bond: one to the solid; the earlier steps' gas: F₂)", "what_changes": "the number of earlier steps on that atom", "here": "2, (*Ge)GeF₃, bond to *Ge (a back bond)"}], "method": {"slab": "The slab was cut from the bulk crystal, with 5 atomic layers and an H-capped back. The lowest layer and its H are held. For this record DFT relaxed all but the 24 held atoms of the slab's 88 (Ge₆₀H₁₂F₁₆), in a periodic cell of 12.00 by 11.31 Å at 90° (1.36 nm²) that is 27.5 Å high. The cell's sides and the held atoms' places were set beforehand, with our DFT code, another plane-wave PAW code.", "dft": "Plane-wave PAW DFT in VASP 6.6.1, with a cutoff of 500 eV, a 2×2 mesh of k-points shifted from Γ by 0.5 and 0.5 of a step, Gaussian smearing of 0.01 eV and a dipole correction. Each gas is one molecule in a box, at the same cutoff. The PAW datasets are VASP's F_GW_new, Ge_GW, Ge_d, H_GW and O_GW_new, whose projectors are applied in real space on slabs. Of an element's two, the one with the d shell as valence is for its atoms in the bonds that the search named, those that leave, those bound to N, O or F before the step, and a gas's. Structures were converged on r²SCAN+rVV10's own forces, to 0.045 eV/Å unless a doubt says otherwise, by our optimiser, in which a learned potential only chooses the next point. Each energy is then a single point from a fresh start, with its total moment held at a whole number. Where a closed shell on a slab had orbitals that polarise easily, or a narrow gap, a start with opposed moments was tried too, and a triplet if that won, if the gap was narrow or, in r²SCAN+rVV10, if one atom had filled and empty levels close together. A molecule with a small gap was tried at other total moments. Other methods began from r²SCAN+rVV10's moments, and on a slab kept an open shell's total. The lowest state is given, and that search can miss a lower one. The values in HSE06-D3(BJ), rev-vdW-DF2 and RPBE are such single points on r²SCAN+rVV10's structures, and not those methods' own minima or saddles. RPBE has no dispersion term, so can put a state that dispersion binds, as it does a large adsorbed molecule, far too high. Short launches in RPBE start each run, seed its spins, and print the charges of r²SCAN+rVV10's orbitals, which they then hold still. Their energies and forces, of which VASP can warn, aren't used. HSE06's exact exchange is on VASP's coarser grid (PRECFOCK = Fast), which by an estimate puts about 1% of such cases off by 0.02 to 0.05 eV, or over 10% of a small value.", "search": "Paths were searched with the potential PET-MAD (PET-MAD-S 1.6, learned from r²SCAN without spin), with D3(BJ) added. From 1 choice of reacting atoms it relaxed 107 poses with the bonds half made, tried to climb from 15 of them to saddles, and drove the bonds from 10 other starts, and found 3 paths, repeats included. 3 of the lowest paths were then tried in DFT. The record gives one that runs downhill from the gas if there is one, and otherwise the lowest, preferring those without side reactions. Each saddle has a negative curvature in DFT, and was followed down on both sides. A lower path, or another reaction altogether, may exist. Any barrier between the gas and the path's start wasn't searched for in DFT. Beside those counts, a second search from 32 new starts, with another learned potential, offered DFT two further paths. The path that is given came from it. The lowest product was also sought by a second search, from new starts. Adsorbed forms were then sought again, by 113 relaxations on PET-MAD, this time also keeping those in which a proton passes to a base. DFT relaxed 1 of the new forms, which gave the adsorbed complex.", "clusters": "A value “on a cluster” is the slab's in HSE06-D3(BJ), plus the named method's less HSE06-D3(BJ)'s on H17F5Ge7O, which is cut from each structure around the reacting atoms, with H on its 15 cut bonds. A gas is its own cluster. Those runs are PySCF's, all-electron and scalar-relativistic (X2C), with density fitting and no counterpoise correction. The functionals are in x2c-TZVPPall with added diffuse functions, and the VV10 and rVV10 terms are evaluated on densities that were converged without them. Whatever the cluster leaves out, such as most of a molecule's binding by dispersion, stays the hybrid's. As a test of the cut, the change from r²SCAN+rVV10 to HSE06-D3(BJ) in the reaction energy differs by 0.17 eV between cluster and slab, or 161% of that value. In six steps of deposition, ωB97M-V's values on a cluster lay a mean 0.07 eV (6%) from its values on the whole slab in our DFT code, mostly binding more, and 0.19 eV (25%) for one adsorption.", "zero_point_terms": "They are harmonic, from the vibrations of 12 atoms at and around the reacting bonds, with all the others held. DFT's are from central differences of 0.03 Å, which soften the turning of an X–H, so that a free H₂'s or HF's reads up to about 200i cm⁻¹. "}, "known_errors": ["Where 17 saddles from the same search were set against experiments, mostly for small molecules on silicon and metals, r²SCAN+rVV10's energy from the gas was off by 0.38 eV on average (70% of their mean size), and too low in 16. Against seven measured activation energies of eliminations from silanes, halodisilanes and germanes in the gas, r²SCAN+rVV10 with zero-point terms was off by 0.18 eV on average (8%), and missed our mark on the changes between like reactions (0.28 eV off, or about 100% of their mean size). On those molecules ωB97M-V (7%) and CCSD(T) (5%) met our marks. The highest step of one atom's removal didn't predict the measured activation energies of eight whole etches of Si and SiO₂, and missed our mark. Three of those, all by halogens or their atoms, had a stage for which no path to a stable product was found, and the other five were off by 0.8 eV on average (about 80%). These checks, and any counts of repeated searches, are from calculations in our DFT code, another code. The quickest 26 of 28 steps that were searched afresh in both codes had the same sort of outcome, though in one a search found only a part of the path. Their r²SCAN+rVV10 barriers and other energies differed by a mean 0.018 eV (under 2%), and by at most 0.05 eV but for two reaction energies (0.13 and 0.28 eV), whose searches probably found different products. The other 2 weren't compared.", "In a random 44 steps with a whole barrier, a harder search from another seed moved that by a mean 0.04 eV (3%), and lowered no highest saddle by over 0.05 eV, but in two it found only a barrier 0.3 or 0.5 eV (5 or 48%) higher. Of eight with a partial or stray path, it lowered one by 1.05 eV (75% of those barriers' mean). Of 11 with no barrier, it gave a saddle in one. ", "Energies are electronic ones, extrapolated to no smearing, with no zero-point, thermal or entropy terms and no spin–orbit coupling. They hold for this slab and coverage, and the slab's size wasn't varied for this case.", "A lower adsorbed form may still lie nearby. ", "A surface that earlier steps prepared may not be in its lowest form. ", "The earlier steps leave the group in a pit, where its neighbours' new atoms can press on it, and its leaving relieves that strain. "], "doubts": ["Some of these results are doubtful; see the notes after them."], "reacting_bonds": {"mechanism_searched": "The reacting Ge atom gains OH, and the Ge atom from which it parts gains H.", "site_and_mechanism": "directly", "bonds_to_form": ["Ge49–O89", "Ge45–H90"], "bonds_to_break": ["O89–H90", "Ge49–Ge45"]}, "outcome": "Two saddles were found on the path.", "values": [{"quantity": "barrier, for a later part of the step", "definition": "The energy of saddle 1 less that of the adsorbed complex. It's the path's largest rise from a minimum to a later saddle. The path itself starts 0.19 eV above the latter, and no barrier between those two was calculated. Each method takes its own largest such value, among the sound states that it calculated, so in HSE06-D3(BJ), rev-vdW-DF2 and RPBE it's from the adsorbed complex to saddle 2.", "eV": {"r²SCAN+rVV10": 0.97, "HSE06-D3(BJ)": 1.0, "rev-vdW-DF2": 0.83, "RPBE": 0.47, "ωB97M-V on a cluster": 1.06}, "agreement": "The slab's 3 methods with dispersion span 0.17 eV, or 18% of r²SCAN+rVV10's value.", "zero_point_term_to_add_eV": {"r²SCAN+rVV10": 0.0}}, {"quantity": "saddle's energy from the gas, for a later part of the step", "definition": "The energy of saddle 1 less that of the reactants apart. It's negative where the saddle lies below the gas's level. Each method takes its own largest such value, among the sound states that it calculated, so in HSE06-D3(BJ), rev-vdW-DF2 and RPBE it's from the reactants apart to saddle 2.", "eV": {"r²SCAN+rVV10": 0.16, "HSE06-D3(BJ)": 0.39, "rev-vdW-DF2": 0.19, "RPBE": 0.52, "ωB97M-V on a cluster": 0.39}, "agreement": "The slab's 3 methods with dispersion agree on the sign, and span 0.23 eV, or 144% of r²SCAN+rVV10's value. RPBE, without dispersion, has the same sign as r²SCAN+rVV10.", "zero_point_term_to_add_eV": {"r²SCAN+rVV10": 0.13}}, {"quantity": "reverse barrier, for a part of the step", "definition": "The energy of saddle 1 less that of the path's end. It's the largest such rise on the way back from the path's end. Each method takes its own largest such value, among the sound states that it calculated, so in HSE06-D3(BJ) and rev-vdW-DF2 it's from the path's end to saddle 2.", "eV": {"r²SCAN+rVV10": 0.78, "HSE06-D3(BJ)": 1.05, "rev-vdW-DF2": 0.79, "RPBE": 1.28, "ωB97M-V on a cluster": 1.07}, "agreement": "The slab's 3 methods with dispersion span 0.27 eV, or 35% of r²SCAN+rVV10's value.", "zero_point_term_to_add_eV": {"r²SCAN+rVV10": 0.11}}, {"quantity": "largest rise", "definition": "Each method's own largest rise from one state to a later one, between the reactants and the products, among the states that it calculated. In r²SCAN+rVV10 it's from the adsorbed complex to saddle 1.", "eV": {"r²SCAN+rVV10": 0.97, "HSE06-D3(BJ)": 1.0, "rev-vdW-DF2": 0.83, "RPBE": 0.52, "ωB97M-V on a cluster": 1.06}, "agreement": "The slab's 3 methods with dispersion span 0.17 eV, or 18% of r²SCAN+rVV10's value.", "zero_point_term_to_add_eV": {"r²SCAN+rVV10": 0.0}}, {"quantity": "adsorption energy", "definition": "The energy of the adsorbed complex less that of the reactants apart. It's negative where the gas binds, before it reacts. Only places near the reacting sites were searched.", "eV": {"r²SCAN+rVV10": -0.81, "HSE06-D3(BJ)": -0.61, "rev-vdW-DF2": -0.64, "RPBE": 0.05, "ωB97M-V on a cluster": -0.67}, "agreement": "The slab's 3 methods with dispersion agree on the sign, and span 0.20 eV, or 25% of r²SCAN+rVV10's value. RPBE, without dispersion, has the opposite sign to r²SCAN+rVV10.", "zero_point_term_to_add_eV": {"r²SCAN+rVV10": 0.13}}, {"quantity": "reaction energy", "definition": "The energy of the products apart less that of the reactants apart. It's negative where the step releases energy. The surface after was relaxed from this path's end, and may not be in its lowest form.", "eV": {"r²SCAN+rVV10": 0.11, "HSE06-D3(BJ)": -0.14, "rev-vdW-DF2": -0.14, "RPBE": -1.32, "ωB97M-V on a cluster": -0.09}, "agreement": "The slab's 3 methods with dispersion disagree on the sign, and span 0.25 eV, or 227% of r²SCAN+rVV10's value. RPBE, without dispersion, has the opposite sign to r²SCAN+rVV10. ωB97M-V on a cluster has the opposite sign to r²SCAN+rVV10.", "zero_point_term_to_add_eV": {"r²SCAN+rVV10": -0.04}}, {"quantity": "reaction energy before anything leaves", "definition": "The energy of the path's end less that of the reactants apart.", "eV": {"r²SCAN+rVV10": -0.62, "HSE06-D3(BJ)": -0.66, "rev-vdW-DF2": -0.61, "RPBE": -0.76, "ωB97M-V on a cluster": -0.68}, "agreement": "The slab's 3 methods with dispersion agree on the sign, and span 0.05 eV, or 8% of r²SCAN+rVV10's value. RPBE, without dispersion, has the same sign as r²SCAN+rVV10.", "zero_point_term_to_add_eV": {"r²SCAN+rVV10": 0.02}}, {"quantity": "desorption energy of what leaves", "definition": "The energy of the products apart less that of the path's end. It includes the surface's relaxation afterwards, and no barrier to it was searched for.", "eV": {"r²SCAN+rVV10": 0.73, "HSE06-D3(BJ)": 0.52, "rev-vdW-DF2": 0.47, "RPBE": -0.56, "ωB97M-V on a cluster": 0.59}, "agreement": "The slab's 3 methods with dispersion agree on the sign, and span 0.26 eV, or 36% of r²SCAN+rVV10's value. RPBE, without dispersion, has the opposite sign to r²SCAN+rVV10.", "zero_point_term_to_add_eV": {"r²SCAN+rVV10": -0.06}}], "notes": ["Where two minima follow each other on the path, the saddle between them wasn't located. They can differ in conformation or in bonding.", "A separate search over sites and conformers found no product of this equation alone that lies more than 0.05 eV below this path's."], "states": {"about": "All of these are r²SCAN+rVV10's, unless a key names another method. An atom's number is its place in the cell, and a bonded neighbour is any atom within about 1.3 times the sum of the covalent radii, which at a saddle can be a mere contact. Energies count from the surface before the step, with any arriving gas far away. An imaginary wavenumber is from DFT's curvature along a direction that the optimiser's model gave, so its size is roughly a lower limit. Stiff vibrations are the harmonic ones above 1300 cm⁻¹, of the atoms around the reacting bonds alone. A slab's gap and edges are those of the whole thin slab at its k-points, surface states and underside included, so they aren't the material's own. Those points omit Γ, so they can overstate even the slab's gap, and serve only to compare states. Where a molecule has no bound empty level, its LUMO is a state of its box. The dipole is the whole cell's, and is positive where its positive end is on top. Bader's charges are left out where their basins were doubtful, and on a slab with covalent bonds between like atoms, where their signs can mislead. Hirshfeld's are on another scale, and are usually several times smaller. ", "in_order": [{"state": "the surface before the step", "is": "a minimum", "lengths_Å": {"Ge49–Ge45": 2.42}, "bonded_neighbours_Å": {"Ge45": "Ge49 2.42, Ge37 2.43, Ge39 2.45, Ge28 2.47", "Ge49": "F73 1.73, F85 1.73, F87 1.76, F86 2.31, Ge45 2.42"}, "hirshfeld_charges_e": {"Ge45": 0.01, "Ge49": 0.48}, "gap_eV": {"r²SCAN+rVV10": 1.99, "HSE06-D3(BJ)": 2.37}, "band_edges_from_the_vacuum_eV": {"r²SCAN+rVV10": {"highest_filled": -7.7, "lowest_empty": -5.71}, "HSE06-D3(BJ)": {"highest_filled": -7.98, "lowest_empty": -5.62}}, "dipole_e_Å": -2.08}, {"state": "the arriving gas", "is": "a molecule of H₂O", "lengths_Å": {"O89–H90": 0.96}, "stiff_vibrations_per_cm": [1629, 3778, 3882], "bonded_neighbours_Å": {"O89": "H90 0.96, H91 0.96", "H90": "O89 0.96"}, "hirshfeld_charges_e": {"O89": -0.31, "H90": 0.15}, "homo_lumo_gap_eV": {"r²SCAN+rVV10": 7.19, "HSE06-D3(BJ)": 7.95}}, {"state": "the adsorbed complex", "is": "a minimum off the path, the lowest that was found with the gas whole, which may lie at another site", "energy_eV": -0.81, "lengths_Å": {"O89–H90": 0.99, "O89–Ge49": 1.96, "H90–F88": 1.6}, "stiff_vibrations_per_cm": [1596, 3253, 3726], "bonded_neighbours_Å": {"Ge49": "F87 1.76, F85 1.81, F73 1.81, F86 2.20, O89 1.96, Ge45 2.42", "F88": "Ge57 1.77", "O89": "H91 0.97, H90 0.99, Ge49 1.96", "H90": "O89 0.99"}, "hirshfeld_charges_e": {"Ge49": 0.47, "F88": -0.17, "O89": -0.15, "H90": 0.14}, "gap_eV": {"r²SCAN+rVV10": 1.99, "HSE06-D3(BJ)": 2.36}, "dipole_e_Å": -1.63}, {"state": "the path's start", "is": "a minimum", "energy_eV": -0.62, "lengths_Å": {"Ge49–O89": 2.03, "Ge45–H90": 4.6, "O89–H90": 0.98, "Ge49–Ge45": 2.49}, "stiff_vibrations_per_cm": [1617, 3455, 3739], "bonded_neighbours_Å": {"Ge45": "Ge37 2.45, Ge39 2.46, Ge28 2.49, Ge49 2.49", "Ge49": "F73 1.76, F87 1.80, F85 1.84, F88 2.10, O89 2.03, Ge45 2.49", "O89": "H91 0.97, H90 0.98, Ge49 2.03", "H90": "O89 0.98"}, "hirshfeld_charges_e": {"Ge45": 0.02, "Ge49": 0.48, "O89": -0.16, "H90": 0.16}, "gap_eV": {"r²SCAN+rVV10": 2.0, "HSE06-D3(BJ)": 2.37}, "dipole_e_Å": -1.49, "other_bonds_since_the_reactants": "Ge49–F88 formed"}, {"state": "saddle 1", "is": "a saddle", "energy_eV": 0.16, "lengths_Å": {"Ge49–O89": 1.9, "Ge45–H90": 4.8, "O89–H90": 1.0, "Ge49–Ge45": 3.22}, "angles_deg": {"H90–O89–Ge49": 103, "Ge45–Ge49–O89": 141, "O89–H90–Ge45": 87, "Ge49–Ge45–H90": 25}, "stiff_vibrations_per_cm": [1658, 3158, 3326], "bonded_neighbours_Å": {"Ge45": "Ge37 2.44, Ge28 2.48, Ge39 2.50", "Ge49": "F73 1.71, F87 1.74, F85 1.77, F88 1.93, O89 1.90", "O89": "H91 0.99, H90 1.00, Ge49 1.90", "H90": "O89 1.00"}, "hirshfeld_charges_e": {"Ge45": -0.04, "Ge49": 0.66, "O89": -0.14, "H90": 0.15}, "gap_eV": {"r²SCAN+rVV10": 1.58, "HSE06-D3(BJ)": 1.97}, "dipole_e_Å": -1.32, "other_bonds_since_the_reactants": "Ge49–F88 formed"}, {"state": "intermediate 1", "is": "a minimum", "energy_eV": -0.43, "lengths_Å": {"Ge49–O89": 1.93, "Ge45–H90": 4.65, "O89–H90": 0.99, "Ge49–Ge45": 3.93}, "other_bonds_since_the_reactants": "Ge49–F88 formed"}, {"state": "intermediate 2", "is": "a minimum", "energy_eV": -0.12, "lengths_Å": {"Ge49–O89": 1.92, "Ge45–H90": 2.28, "O89–H90": 1.0, "Ge49–Ge45": 4.1}, "other_bonds_since_the_reactants": "Ge49–F88 formed"}, {"state": "saddle 2", "is": "a saddle", "energy_eV": 0.16, "lengths_Å": {"Ge49–O89": 1.82, "Ge45–H90": 1.72, "O89–H90": 1.34, "Ge49–Ge45": 4.04}, "angles_deg": {"H90–O89–Ge49": 107, "Ge45–Ge49–O89": 46, "O89–H90–Ge45": 174, "Ge49–Ge45–H90": 24}, "imaginary_wavenumber_per_cm": 797, "stiff_vibrations_per_cm": [3427], "bonded_neighbours_Å": {"Ge45": "H90 1.72, Ge39 2.43, Ge37 2.44, Ge28 2.46", "Ge49": "F87 1.70, F73 1.71, F85 1.80, F86 1.98, F88 2.25, O89 1.82", "O89": "H91 0.98, Ge49 1.82", "H90": "Ge45 1.72"}, "hirshfeld_charges_e": {"Ge45": -0.01, "Ge49": 0.66, "O89": -0.22, "H90": 0.01}, "gap_eV": {"r²SCAN+rVV10": 1.93, "HSE06-D3(BJ)": 2.31}, "dipole_e_Å": -1.9, "other_bonds_since_the_reactants": "Ge49–F88 formed"}, {"state": "the path's end", "is": "a minimum", "energy_eV": -0.62, "lengths_Å": {"Ge49–O89": 1.73, "Ge45–H90": 1.52, "O89–H90": 2.53, "Ge49–Ge45": 4.56}, "stiff_vibrations_per_cm": [2189, 3480], "bonded_neighbours_Å": {"Ge45": "H90 1.52, Ge37 2.42, Ge28 2.43, Ge39 2.44", "Ge49": "F73 1.70, F87 1.70, F85 1.72, O89 1.73", "O89": "H91 0.98, Ge49 1.73", "H90": "Ge45 1.52"}, "hirshfeld_charges_e": {"Ge45": 0.05, "Ge49": 0.71, "O89": -0.28, "H90": -0.05}, "gap_eV": {"r²SCAN+rVV10": 2.02, "HSE06-D3(BJ)": 2.39}, "dipole_e_Å": -1.94, "other_bonds_since_the_reactants": "Ge49–F86 parted"}, {"state": "the surface after the step", "is": "a minimum", "lengths_Å": {"Ge45–H90": 1.52}, "stiff_vibrations_per_cm": [2160], "bonded_neighbours_Å": {"Ge45": "H90 1.52, Ge37 2.42, Ge39 2.43, Ge28 2.44", "H90": "Ge45 1.52"}, "hirshfeld_charges_e": {"Ge45": 0.05, "H90": -0.05}, "gap_eV": {"r²SCAN+rVV10": 2.04, "HSE06-D3(BJ)": 2.41}, "band_edges_from_the_vacuum_eV": {"r²SCAN+rVV10": {"highest_filled": -7.57, "lowest_empty": -5.53}, "HSE06-D3(BJ)": {"highest_filled": -7.85, "lowest_empty": -5.44}}, "dipole_e_Å": -1.95}, {"state": "the leaving gas", "is": "a molecule of GeHOF₃", "lengths_Å": {"Ge49–O89": 1.73}, "stiff_vibrations_per_cm": [3797], "bonded_neighbours_Å": {"Ge49": "F85 1.70, F87 1.70, F73 1.71, O89 1.73", "O89": "H91 0.96, Ge49 1.73"}, "hirshfeld_charges_e": {"Ge49": 0.74, "O89": -0.28}, "homo_lumo_gap_eV": {"r²SCAN+rVV10": 6.92, "HSE06-D3(BJ)": 8.23}}]}, "structures": {"about": "Positions in Å of the reacting groups and the atoms that hold them, with the vacuum along +z. The minima and saddles are r²SCAN+rVV10's. The slab is periodic in its plane, so two bonded atoms may be printed a cell apart.", "the path's start": "Ge28 5.99 1.39 11.35; Ge37 4.05 -1.48 13.26; Ge39 8.06 -1.51 13.29; Ge45 6.06 -0.09 13.35; Ge49 6.31 0.32 15.79; F73 4.79 0.96 16.42; F85 8.12 0.08 15.56; F86 5.50 2.48 14.32; F87 5.97 -1.43 16.01; F88 7.04 2.24 16.26; O89 6.89 0.08 17.72; H90 7.45 -0.73 17.69; H91 7.46 0.80 18.03", "saddle 1": "Ge28 5.98 1.32 11.33; Ge37 4.08 -1.46 13.20; Ge39 7.87 -1.34 13.27; Ge45 5.89 0.16 13.52; Ge49 6.61 0.71 16.61; F73 5.23 1.36 17.37; F85 7.88 0.52 15.39; F86 5.76 2.68 15.15; F87 6.00 -0.91 16.39; F88 7.50 2.41 16.83; O89 7.79 0.11 17.98; H90 7.93 -0.86 17.75; H91 8.68 0.50 17.81", "saddle 2": "Ge28 6.02 1.38 11.32; Ge37 4.07 -1.35 13.22; Ge39 7.94 -1.55 13.16; Ge45 6.09 0.02 13.37; Ge49 5.61 1.49 17.10; F73 6.69 2.53 17.93; F85 4.50 1.04 15.75; F86 4.39 3.05 16.99; F87 4.84 0.63 18.34; F88 6.32 2.78 15.39; O89 6.88 0.47 16.28; H90 6.52 0.36 14.99; H91 7.16 -0.38 16.67", "the path's end": "Ge28 6.01 1.40 11.22; Ge37 4.00 -1.43 13.18; Ge39 7.97 -1.46 13.28; Ge45 5.99 -0.05 13.18; Ge49 5.97 0.69 17.68; F73 6.42 2.14 18.44; F85 4.50 0.97 16.84; F86 4.37 3.65 16.89; F87 5.70 -0.47 18.88; F88 6.36 2.60 15.51; O89 7.15 0.21 16.51; H90 5.90 0.84 14.41; H91 7.69 -0.55 16.83"}, "notes_on_the_results": {"doubts": ["By the path's end, Ge49–F86 parted too. The equation doesn't show that, and the energies include it.", "By the path's start F81, F85 and F88 have already moved by over 1 Å, with Ge49–F88 formed. No saddle was located for that, and one may lie higher."]}, "run_times": ["search for the lowest product with the learned potential PET-MAD and D3(BJ), 3 runs (86 to 91 atoms): 151 to 323 s each on 16 vCPUs (AMD EPYC, Intel Xeon).", "relaxations with the learned potential PET-MAD and D3(BJ) (88 atoms): 176 s on 8 vCPUs (AMD EPYC).", "search for the step's paths with the learned potential PET-MAD and D3(BJ) (91 atoms): 5,399 s on 16 vCPUs (Intel Xeon).", "starts for a second search with the learned potential PET-MAD and D3(BJ) (91 atoms): 224 s on 8 vCPUs (Intel Xeon).", "searches for saddles and their ends with a learned potential, and not DFT (91 atoms): 267 s on one shared H100.", "single points on a second search's paths with the learned potential PET-MAD and D3(BJ) (91 atoms): 217 s on 4 vCPUs (AMD EPYC).", "first guesses at the step's saddles with the learned potential PET-MAD and D3(BJ) (91 atoms): 234 s on 16 vCPUs (Intel Xeon).", "relaxations with a learned potential, and not DFT (85 atoms): 6 s on one shared H100.", "checks of the proposed structures with the learned potential PET-MAD and D3(BJ) (91 atoms): 31 s on 8 vCPUs (Intel Xeon).", "search for adsorbed complexes with the learned potential PET-MAD and D3(BJ) (91 atoms): 318 s on 16 vCPUs (Intel Xeon).", "single points of a molecule or a capped cluster in HSE06-D3(BJ), ωB97M-V, r²SCAN+rVV10, in a triple-zeta basis, in PySCF, 2 runs (24 to 27 atoms): 239 to 333 s each on 16 vCPUs (AMD EPYC).", "single points of a molecule or a capped cluster in HSE06-D3(BJ), ωB97M-V, r²SCAN+rVV10, in a triple-zeta basis, in PySCF, 2 runs (3 to 6 atoms): 12 to 40 s each on 8 vCPUs (AMD EPYC, Intel Xeon).", "single points of a molecule or a capped cluster in HSE06-D3(BJ), ωB97M-V, r²SCAN+rVV10, in a triple-zeta basis, in PySCF, 5 runs (30 atoms): 274 to 320 s each on 32 vCPUs (AMD EPYC)."]}